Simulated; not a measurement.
{"formula": "Na2Mn(CO3)2", "space_group": "R-3", "property": "magnetic ground state among collinear orders", "method": {"name": "r²SCAN+U (U = 1.7 eV on Mn)", "program": "dft", "known_error": "On oxides and halides with a U in our tests, it told rightly whether a magnet has a net moment or is an antiferromagnet in 158 of 184, missed measured ordered moments by 0.3 μB on average, and gave an order to 10 of 11 that really have none. Its competing phases and elements may have used any of our builds. Put on one zero, their energies agreed within 0.13 meV per atom in nine of ten, but about one magnetic run in fifty ended in another state."}, "notes": ["The moments are spins alone, and a site's is that within a sphere whose radius is about 0.4 of its atom's shortest bond.", "In our tests on oxides of divalent Mn or Ni, the gap in r²SCAN with a U was mostly too narrow, by up to 1.8 eV.", "The nearest spins form triangles, whose three spins can't all be opposed. So a non-collinear order, which this search leaves out, may be lower."], "caution": "Some of these results are doubtful; see the notes after them.", "structure": {"cell": {"a": 4.985, "c": 16.76}, "sites": [["Na", "6c", 0, 0, 0.1939], ["Mn", "3a", 0, 0, 0], ["C", "6c", 0, 0, 0.4128], ["O", "18f", 0.0503, 0.4434, 0.2527]], "relaxed_in": "r²SCAN+U (U = 1.7 eV on Mn)", "starting_structure": "a calculated one, made by putting other elements into a structure from the Materials Project or the Crystallography Open Database and relaxing it with the learned potential PET-OMat"}, "values": {"magnetic_order": "antiferromagnetic", "kind_of_order_is_decided_in_this_method": true, "net_moment_μB_per_formula_unit": 0.0, "site_moments_μB": {"Mn": [4.28, -4.28]}, "list_of_orders": [{"order": "the ground state's order (spins opposed in 2/3 of the Mn–Mn pairs at 4.99 Å and 2/3 at 6.28 Å)", "energy_meV_per_magnetic_atom": -5.8}, {"order": "spins opposed in 2/3 of the Mn–Mn pairs at 4.99 Å and 1/3 at 6.28 Å", "energy_meV_per_magnetic_atom": -5.7}, {"order": "spins opposed in none of the Mn–Mn pairs at 4.99 Å and all at 6.28 Å", "energy_meV_per_magnetic_atom": -0.2}, {"order": "parallel spins", "energy_meV_per_magnetic_atom": 0}]}, "ground_state": {"method": "r²SCAN+U", "program": "dft", "energy_above_hull_meV_per_atom": 0}, "notes_on_the_results": {"notes": ["By their coarse meshes of k-points, the list's energies can be several meV off.", "Spins are opposed in 2/3 of the Mn–Mn pairs at 4.99 Å and in 2/3 at 6.28 Å. The spins form alternating (012) layers, 3.8 Å apart.", "This is the lowest state found from four collinear starts. The list's distances and energies, per Mn, are from rougher runs with fewer k-points, on the structure relaxed from parallel spins. With the full k-points, and relaxed only where that promised a gain, this state lies 5.8 meV per Mn below parallel spins. Relaxing this order promised next to no gain, so its structure is the one to which the parallel start relaxed."]}}